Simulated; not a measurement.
{"formula": "Sr3(BO3)2", "space_group": "Pnnm", "property": "electric field gradients and quadrupole couplings", "method": {"name": "r²SCAN", "program": "dft", "known_error": "In our tests on 74 crystals, 83 quadrupole couplings of various elements lay typically 10% from the measured ones, and within 25% four times in five, though small ones can be far off."}, "notes": ["The gradients are for atoms at rest. Vzz is the tensor's principal value of largest size. A coupling is the size of eQVzz/h, for the isotope's tabulated quadrupole moment Q (Stone, IAEA, INDC(NDS)-0833, 2021). A site's number counts its element's sites in the structure's order.", "The remaining notes are on the crystal's structure and ground state.", "The gap in r²SCAN is typically 20 to 30% too narrow, by our tests."], "caution": "Some of these results are doubtful; see the notes after them.", "values": {"sites": {"Sr1": {"Vzz_1e21_V_per_m2": 14.3, "asymmetry": 0.79, "isotope": "87Sr", "quadrupole_coupling_size_MHz": 105, "highest_NQR_line_MHz": 16.6}, "Sr2": {"Vzz_1e21_V_per_m2": 4.96, "asymmetry": 0.47, "isotope": "87Sr", "quadrupole_coupling_size_MHz": 36.6, "highest_NQR_line_MHz": 5.99}, "B": {"Vzz_1e21_V_per_m2": 2.69, "asymmetry": 0.05, "Vzz_axis": "at 88° to its shortest bond (to O)", "isotope": "11B", "quadrupole_coupling_size_MHz": 2.64, "highest_NQR_line_MHz": 1.32}, "O1": {"Vzz_1e21_V_per_m2": -5.54, "asymmetry": 0.88, "isotope": "17O", "quadrupole_coupling_size_MHz": 3.43, "highest_NQR_line_MHz": 0.925}, "O2": {"Vzz_1e21_V_per_m2": -5.91, "asymmetry": 0.77, "isotope": "17O", "quadrupole_coupling_size_MHz": 3.66, "highest_NQR_line_MHz": 1.0}}}, "structure": {"cell": {"a": 5.011, "b": 6.572, "c": 9.711}, "sites": [["Sr", "2a", 0, 0, 0], ["Sr", "4f", 0, 0.5, 0.188], ["B", "4g", 0.4686, 0.2622, 0], ["O", "4g", 0.265, 0.6856, 0], ["O", "8h", 0.167, 0.7261, 0.377]], "relaxed_in": "r²SCAN", "starting_structure": "a guess, made by putting other elements into another crystal's structure, and relaxing or resizing it with learned potentials"}, "ground_state": {"method": "r²SCAN", "program": "dft", "energy_above_hull_meV_per_atom": 59, "magnetic_order": "none"}, "notes_on_the_results": {"notes": ["Among the atoms of B, Vzz lies along 2 different directions.", "By Löwdin's projections, B's p orbital along the axis of Vzz holds 0.54 electrons, and the two across it 0.64 each on average. These counts move charge from anions to cations, so they compare only between sites with like neighbours, and to about 0.03 electron. In our tests an imbalance of under 0.2 electron followed the gradient poorly.", "Where the asymmetry is near 1, Vzz's sign and axis say little.", "The remaining notes are on the crystal's structure and ground state.", "The crystal lies 59 meV per atom above another structure of this formula, a measured one (COD 1100067) in space group R-3c."]}, "run_times": {"this_property": ["r²SCAN single point with electric field gradients (22 atoms, 120 k-points): 17 s on 4 vCPUs (AMD EPYC).", "r²SCAN single point (22 atoms, 120 k-points): 27 s on 4 vCPUs (AMD EPYC).", "Together these used 2.9 vCPU-minutes."]}}